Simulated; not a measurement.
{"formula": "K2ReOCl5", "space_group": "Pnma", "property": "band gap", "method": {"name": "HSE06, without phonons or spin–orbit coupling, but for the values that name the coupling", "program": "dft", "known_error": "In our tests on 25 oxides of early transition metals to which it gave 2 to 4 eV, HSE06 missed the measured gap, mostly an edge of absorption, by 0.4 eV on average, and was usually too wide."}, "notes": ["The change that spin–orbit coupling makes to the gap is from HSE06 made self-consistent with it."], "values": {"band_gap_eV": 2.27, "gap_type": "direct", "valence_top_at": "Γ", "conduction_bottom_at": "Γ", "least_direct_gap_eV": 2.27, "band_gap_with_spin_orbit_eV": 2.25, "least_direct_gap_with_spin_orbit_eV": 2.25}, "structure": {"cell": {"a": 12.973, "b": 9.917, "c": 6.657}, "sites": [["K", "8d", 0.1397, 0.0012, 0.1753], ["Re", "4c", 0.4042, 0.25, 0.1675], ["O", "4c", 0.0041, 0.25, 0.489], ["Cl", "4c", 0.2506, 0.25, 0.4004], ["Cl", "4c", 0.2739, 0.25, 0.9175], ["Cl", "4c", 0.4992, 0.25, 0.4743], ["Cl", "8d", 0.1087, 0.5107, 0.6871]], "relaxed_in": "r²SCAN+rVV10", "starting_structure": "a calculated one from the Materials Project"}, "ground_state": {"method": "r²SCAN+rVV10", "program": "dft", "energy_above_hull_meV_per_atom": 28, "band_gap_eV": 1.03, "band_gap_with_spin_orbit_eV": 0.98, "magnetic_order": "none"}, "run_times": {"this_property": ["HSE06 single point with band energies (36 atoms, 12 k-points, bands at 6 k-points): 35 s on 32 vCPUs (AMD EPYC).", "HSE06 single point (36 atoms, 4 k-points): 23 s on 16 vCPUs (AMD EPYC).", "HSE06+SOC single point (36 atoms, 4 k-points): 66 s on 32 vCPUs (AMD EPYC).", "Together these used 60 vCPU-minutes."]}}